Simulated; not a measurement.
{"material": "amorphous Ge₁₆Se₇₅S₉", "nominal_atomic_percent": {"Ge": 16.0, "S": 9.0, "Se": 75.0}, "how_its_cells_were_made": "A learned potential (a NEP) cooled 6 melts of about 100 atoms (starting temperature 1200 K) at 0.7 K/ps, under 0.3 GPa, and another, PET-MAD, annealed them. VASP, in r²SCAN+rVV10 without spin, then relaxed each glass's atoms and volume at 0 K. The melts were cooled under a load, which was chosen to bring six trial glasses near their measured densities. So fast a quench leaves more disorder than a real glass has, and the composition may really crystallise or unmix.", "cell": "Number 5 of 6. One cell's values scatter about the glass's.", "atoms_in_the_cell": {"Ge": 16, "S": 9, "Se": 75}, "structure": {"method": "A learned potential's quench, last relaxed in r²SCAN+rVV10 by our DFT code.", "cubic_cell_side_angstrom": 14.719, "positions_angstrom": {"Ge": [[5.51, 4.91, 7.72], [1.81, 6.57, 2.24], [3.47, 5.01, 4.67], [13.57, 3.3, 8.29], [9.37, 8.57, 12.7], [14.51, 5.74, 5.84], [8.65, 0.02, 3.49], [8.08, 7.82, 0.64], [4.14, 11.61, 6.85], [3.86, 1.79, 8.41], [4.4, 0.47, 5.61], [1.77, 9.93, 7.83], [3.84, 11.65, 13.28], [0.82, 13.27, 13.78], [8.72, 5.74, 8.1], [13.17, 13.26, 0.76]], "S": [[1.85, 0.5, 14.29], [5.4, 4.36, 5.55], [7.43, 3.95, 8.34], [1.95, 12.17, 12.21], [13.32, 0.72, 1.41], [2.64, 3.35, 3.38], [11.44, 2.52, 8.48], [14.12, 2.42, 12.92], [10.99, 7.6, 9.66]], "Se": [[12.34, 12.44, 8.47], [3.37, 10.56, 0.67], [9.86, 1.27, 1.85], [10.12, 14.36, 0.19], [9.15, 6.1, 5.81], [7.37, 1.84, 4.37], [14.68, 0.79, 3.1], [5.58, 7.29, 7.93], [1.5, 7.01, 14.63], [14.26, 9.95, 6.94], [10.68, 5.38, 9.36], [13.5, 6.93, 4.01], [0.68, 3.14, 11.27], [0.27, 13.57, 6.07], [10.0, 13.91, 5.29], [8.91, 8.51, 6.16], [10.62, 13.91, 9.14], [0.63, 8.24, 3.47], [2.41, 1.39, 6.56], [7.85, 13.63, 0.26], [0.15, 11.38, 5.18], [5.54, 4.43, 0.19], [3.36, 9.48, 6.13], [12.57, 10.19, 2.53], [2.18, 8.6, 9.75], [9.18, 4.34, 1.57], [4.04, 6.63, 3.01], [8.27, 0.39, 12.22], [10.09, 8.97, 0.2], [8.13, 6.26, 2.41], [6.26, 2.24, 0.01], [2.41, 12.19, 8.36], [3.5, 0.68, 10.51], [8.19, 13.4, 6.64], [4.63, 8.64, 0.46], [5.24, 1.41, 3.54], [11.34, 11.99, 1.51], [8.77, 10.49, 11.39], [7.56, 11.08, 6.2], [13.37, 0.1, 4.98], [5.87, 1.05, 7.37], [3.47, 14.27, 0.72], [0.09, 8.51, 10.85], [13.29, 13.55, 13.08], [4.18, 4.96, 13.05], [14.17, 5.36, 9.37], [7.04, 11.15, 12.77], [12.12, 5.26, 14.2], [2.1, 5.99, 6.33], [13.78, 3.48, 5.93], [5.01, 10.28, 11.75], [7.53, 7.12, 13.16], [5.17, 13.78, 10.29], [1.99, 4.84, 13.85], [3.81, 4.06, 9.11], [7.68, 12.81, 2.47], [13.96, 10.63, 11.39], [0.31, 1.74, 9.38], [4.4, 12.93, 4.91], [0.8, 4.46, 2.85], [6.16, 11.23, 8.08], [12.04, 10.7, 10.02], [8.05, 2.5, 13.15], [12.11, 3.32, 12.85], [11.42, 1.12, 10.19], [7.61, 7.58, 9.12], [9.56, 9.46, 4.15], [11.52, 4.61, 1.64], [11.39, 7.71, 11.81], [5.0, 13.71, 13.74], [6.56, 9.34, 1.67], [11.7, 10.42, 4.66], [7.16, 0.29, 10.13], [0.47, 12.07, 1.1], [13.51, 6.85, 7.66]]}}, "density": {"method": "The volume that VASP's r²SCAN+rVV10 gave after the learned potential's quench.", "known_error": "It was about 4% under the measured density in 32 chalcogenide glasses and films.", "g_per_cm3": 3.84}, "thermal_conductivity": {"method": "Calculated by the harmonic theory of Allen and Feldman, in r²SCAN+rVV10 without spin, by our plane-wave PAW DFT code. That relaxed the cell's atoms again at its volume, to 0.003 eV/Å, and found its force constants by perturbation theory, at 300 eV and Γ. They were interpolated to 4×4×4 wavevectors, with the long-ranged forces of the Born charges. A mode's diffusivity sums its couplings to the others by the heat flux, and we gave that sum's delta function a Gaussian's standard deviation of 0.39 meV, which is four spacings of the lower half of the modes. The modes have Bose–Einstein statistics, and the structure is frozen at every temperature. Anharmonicity, the long free paths of sound waves, any electrons' heat and a film's interfaces are left out.", "known_error": "It usually reads low, and it failed its check on changes. For about 35 chalcogenide glasses and films at room temperature, it gave a median of about 0.75 of the measured value, and 0.6 to 1.15 for eight in ten. Most bulk selenides read about 0.7, as did Ge₂Sb₂Te₅, the best-measured film, while one laboratory's films and two Te-rich glasses mostly read high. It followed the changes among bulk Ge–Ga–Se glasses, but among like tellurides it did worse than assuming none. Other temperatures are unchecked, and many such glasses soften or crystallise below 600 K.", "cautions": ["Some of these results are doubtful; see the notes after them."], "at_300_k_w_per_m_k": 0.117, "along_x_y_and_z_at_300_k_w_per_m_k": [0.135, 0.117, 0.0985], "by_temperature_w_per_m_k": {"100 K": 0.108, "150 K": 0.113, "200 K": 0.115, "250 K": 0.116, "300 K": 0.117, "400 K": 0.118, "500 K": 0.118, "600 K": 0.118}, "notes_on_the_results": {"cautions": ["In this cell, some interpolated modes away from Γ are imaginary, and are left out."]}}, "dielectric_response": {"method": "Perturbation theory in r²SCAN+rVV10 by our DFT code, on one shifted k-point, with the ions' part from the harmonic modes at Γ. One soft mode can dominate that part in a cell.", "known_error": "These weren't checked against measurements, and defect levels in a quenched cell's gap can inflate them. In 99 chalcogenide cells the electronic constant was a median 6% above that of a method in VASP, and the static one 9%.", "electronic_dielectric_constant": 6.06, "static_dielectric_constant": 7.41, "mean_born_charges_e": {"Ge": 2.3, "S": -0.96, "Se": -0.37}}, "run_times": ["r²SCAN+rVV10 relaxation, perturbation theory with a field and Allen–Feldman sums in our DFT code (100 atoms): 1,250 s on 16 vCPUs (AMD EPYC)."]}